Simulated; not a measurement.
{"formula": "Sc3Mg5", "space_group": "Im-3m", "property": "optical response and colour of a metal", "method": {"name": "r²SCAN", "program": "dft", "known_error": "In our tests on 21 metals, its reflectance near 633 nm missed the measured one by 4 percentage points in the median, but by 19 to 28 in copper, TiN and AuAl₂, and in an earlier test by 38 in VN."}, "notes": ["The spectrum is that of independent particles, without local fields or spin–orbit coupling. The free electrons' damping isn't calculated, but taken as 0.1 eV. The transitions between bands are smeared by 0.1 eV, and their lifetimes, which would smooth peaks and dips, are left out.", "A reflectance is a flat surface's at normal incidence, and the colour is that of its mirror reflection in daylight. They and ε are means over polarisations. The film is free-standing and has that mean ε, and the sunlight is AM1.5G. The sphere is far smaller than the wavelength, and a value for a range is a mean over photon energy.", "The lowest plasmon is taken as the first energy at which ε₁ rises through zero with an ε₂ under 2, or under 5 if that zero is sharp. The strongest peak of energy loss can lie far higher. Over 8 eV ε₁ often grazes zero, so the plasmon can be many eV wide, and another zero could have counted. Its energy hasn't been tested against measurement."], "values": {"unscreened_plasma_energy_of_free_electrons_eV": 2.95, "lowest_plasmon_eV": 11.77, "interband_onset_eV": null, "reflectance_percent": {"450 nm": 51, "550 nm": 53, "633 nm": 62, "650 nm": 62}, "permittivity_at_633_nm": {"ε1": -8.0, "ε2": 14}, "interband_ε2": {"0.5 eV": 119, "0.75 eV": 58, "1 eV": 26, "1.25 eV": 21, "1.5 eV": 19, "2 eV": 12, "3 eV": 9.4, "5 eV": 9.3}, "plasmonic_quality_−ε1/ε2_at_633_nm": 0.59, "colour_CIELAB": {"L*": 78, "a*": 5, "b*": 3, "C*": 6}, "sunlight_absorbed_by_an_opaque_piece_percent": 38, "daylight_through_a_10_nm_film_percent": 35, "absorption_of_a_small_sphere_in_water_um2_per_um3": {"400 to 700 nm": 23, "700 to 1350 nm": 6.4}, "mean_interband_ε2_from_800_to_2500_nm": 42}, "structure": {"cell": {"a": 7.176}, "sites": [["Sc", "6b", 0, 0.5, 0.5], ["Mg", "2a", 0, 0, 0], ["Mg", "8c", 0.25, 0.25, 0.25]], "relaxed_in": "r²SCAN", "starting_structure": "a calculated one, made by putting other elements into a structure from the Materials Project or the Crystallography Open Database and relaxing it with the learned potential PET-OMat"}, "ground_state": {"method": "r²SCAN", "program": "dft", "energy_above_hull_meV_per_atom": 1, "magnetic_order": "none"}, "notes_on_the_results": {"notes": ["The mean ε₁ first rises through zero at 0.41 eV, but with an ε₂ of 111 that is too damped to count as a plasmon. The lowest zero that is sharp, or has little loss, is the plasmon at 11.77 eV.", "Up to 8 eV, the mean ε₂ of the transitions between bands has a local peak of 9.7 at 4.0 eV. It is already over 1 at 0.3 eV, the lowest energy that is looked at, so no onset is given. A clear window, in which it stays under 1 just above the plasmon, is looked for only where the plasmon lies under 5 eV.", "Between 0.5 and 5 eV, a small sphere of it in water absorbs with its most prominent peak at 3.44 eV, where its cross-section for each volume is 67 μm² per μm³ and ε is −2.3 + 5.2i. The sphere's plasmon needs ε₁ near −3.5 and a small ε₂.", "The remaining notes are on the crystal's structure and ground state.", "The crystal's relaxation began in space group I4/mmm with 8 atoms in the primitive cell, and ended within 0.03 Å of the higher symmetry of space group Im-3m."]}, "run_times": {"this_property": ["r²SCAN single point with independent-particle optics (8 atoms, 7×7×7 k-mesh, 68 empty bands, k·p interpolation between the k-points): 7.2 min on 4 vCPUs (Intel Xeon)."]}}